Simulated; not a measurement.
{"formula": "MgFeRh4Ga2", "space_group": "P4/mmm", "property": "Bader charges", "method": {"name": "r²SCAN, with Bader's analysis of the density", "program": "our DFT code", "known_error": "In our tests on over 100 crystals, our DFT code's and VASP's mean charges of an element differed by 0.01 e in the median, and by about 0.3 e at most, in perchlorates, where our DFT code's match a calculation with all the electrons."}, "notes": ["Sites are numbered by element in the order of the structure's list, and are given only where an element's atoms differ by 0.05 e or more.", "A Bader charge is not an oxidation state: in a salt it's usually smaller, and in an alloy it also counts how the atoms share the space.", "Our own script averages the atoms' charges, and gives any maximum of the density on a bond between two like atoms of a non-metal or metalloid to those atoms.", "Electrons between the atoms, as in an electride, count as an atom's unless the density has a maximum there.", "The remaining notes are on the crystal's structure and ground state.", "r²SCAN can give a metal moments that are too large, or that the real one lacks, and can choose the wrong order."], "structure": {"cell": {"a": 4.252, "c": 6.022}, "sites": [["Mg", "1a", 0, 0, 0], ["Fe", "1d", 0.5, 0.5, 0.5], ["Rh", "4i", 0, 0.5, 0.2568], ["Ga", "1b", 0, 0, 0.5], ["Ga", "1c", 0.5, 0.5, 0]], "relaxed_in": "r²SCAN", "starting_structure": "a calculated one from the Open Quantum Materials Database"}, "values": {"mean_charges_e": {"Mg": 1.61, "Fe": 0.76, "Rh": -0.84, "Ga": 0.5}, "charges_of_unlike_sites_e": {"Ga1": 0.58, "Ga2": 0.42}, "mean_basin_volumes_Å3": {"Mg": 4.8, "Fe": 10.0, "Rh": 17.7, "Ga": 11.6}}, "ground_state": {"method": "r²SCAN", "program": "our DFT code", "energy_above_hull_meV_per_atom": 0, "magnetic_order": "ferromagnetic"}, "run_times": {"this_property": ["Our DFT code, r²SCAN single point with Bader charges (8 atoms, 768 k-points, spin-polarised): 52 s on 4 vCPUs (AMD EPYC)."]}}